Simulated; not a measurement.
{"formula": "NaAgPuSe3", "space_group": "Cmcm", "property": "electric field gradients and quadrupole couplings", "method": {"name": "r²SCAN+rVV10", "program": "dft", "known_error": "In our tests on 74 crystals, none a known magnet or with a U, 83 quadrupole couplings lay typically 10% from the measured ones, but small ones can be far off, and in four salts with nearly degenerate d orbitals Fe's Mössbauer splittings were mostly 1.6 to 3 times too large."}, "notes": ["The gradients are for atoms at rest. Vzz is the tensor's principal value of largest size. A coupling is the size of eQVzz/h, for the isotope's tabulated quadrupole moment Q (Stone, IAEA, INDC(NDS)-0833, 2021). A site's number counts its element's sites in the structure's order.", "Spin–orbit coupling is left out, which can move the gradients at and beside Pu. In our tests it moved some heavy elements' by next to nothing, and Bi's in Bi₂Se₃ by over half.", "The gradients are those of the magnetic state, whose order, uneven filling of the orbitals or slight distortion can give a site a gradient or an asymmetry that the structure's symmetry forbids. Where it makes a site's atoms differ, the largest is given. An NQR line leaves out the hyperfine field of that order, which would split it.", "The remaining notes are on the crystal's structure and ground state.", "A partly filled 5f shell has several states in r²SCAN, and a calculation can end in one that is up to 0.1 eV per atom above the lowest, with another gap and another ranking of the magnetic orders.", "r²SCAN puts the filled 5f levels of plutonium too high and the empty ones too low, so the real gap may be much wider than r²SCAN's.", "r²SCAN+rVV10 can choose the wrong magnetic order, or give one to a crystal that really has none."], "caution": "Some of these results are doubtful; see the notes after them.", "structure": {"cell": {"a": 4.173, "b": 13.334, "c": 10.767}, "sites": [["Na", "4c", 0, 0.249, 0.25], ["Ag", "4c", 0, 0.5371, 0.25], ["Pu", "4a", 0, 0, 0], ["Se", "4c", 0, 0.9159, 0.25], ["Se", "8f", 0, 0.361, 0.5484]], "relaxed_in": "r²SCAN+rVV10", "starting_structure": "a calculated one from the Open Quantum Materials Database"}, "values": {"sites": {"Na": {"Vzz_1e21_V_per_m2": 0.22, "asymmetry": 0.9, "Vzz_axis": "along c", "isotope": "23Na", "quadrupole_coupling_size_MHz": 0.563, "highest_NQR_line_MHz": 0.317}, "Ag": {"Vzz_1e21_V_per_m2": -3.39, "asymmetry": 0.46}, "Pu": {"Vzz_1e21_V_per_m2": null}, "Se1": {"Vzz_1e21_V_per_m2": 8.13, "asymmetry": 0.86}, "Se2": {"Vzz_1e21_V_per_m2": 9.44, "asymmetry": 0.13}}}, "ground_state": {"method": "r²SCAN+rVV10", "program": "dft", "energy_above_hull_meV_per_atom": 35, "magnetic_order": "antiferromagnetic"}, "notes_on_the_results": {"notes": ["In 10²¹ V/m², Vzz comes out as −25.5 (asymmetry 0.64) at Pu. That isn't given as a value, since the f shell may be partly filled, and this calculation can't be relied on for which of its orbitals are filled.", "Where the asymmetry is near 1, Vzz's sign and axis say little.", "The remaining notes are on the crystal's structure and ground state.", "The ground state's moments on plutonium are the spins alone, without the orbital moments that spin–orbit coupling brings. The real moments on plutonium, and their order, may be quite different, or they may vanish.", "The ground state's band edges weren't searched for again with spin–orbit coupling, so its gap with that may be too wide."]}, "run_times": {"this_property": ["r²SCAN+rVV10 single point with electric field gradients (24 atoms, 72 k-points, spin-polarised): 1.9 min on 16 vCPUs (Intel Xeon)."]}}